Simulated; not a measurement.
{"formula": "C6H8Cl2N4S2", "space_group": "P2_1/c", "property": "band gap", "method": {"name": "HSE06, without phonons or spin–orbit coupling, but for the values that name the coupling", "program": "dft", "known_error": ""}, "notes": ["HSE06's band edges were sought on its k-mesh, at points where the ground state's bands lie at or near their edges, and where its own levels pointed to a narrower gap. So a place that symmetry doesn't fix is usually taken from those bands, and is only rough.", "Coordinates of k are in the reciprocal axes of the conventional cell."], "values": {"band_gap_eV": 3.51, "gap_type": "indirect", "valence_top_at": "zone-boundary point k = (0.5, 0, 0)", "conduction_bottom_at": "zone-boundary point k = (0, 0.5, 0)", "least_direct_gap_eV": 3.73, "least_direct_gap_at": "near k = (0.5, 0.25, 0)", "band_gap_with_spin_orbit_eV": 3.51}, "structure": {"cell": {"a": 4.739, "b": 9.107, "c": 11.778, "beta": 99.59}, "sites": [["C", "4e", 0.0285, 0.2062, 0.1048], ["C", "4e", 0.0424, 0.0753, 0.51], ["C", "4e", 0.2296, 0.1544, 0.4591], ["H", "4e", 0.0446, 0.0125, 0.1882], ["H", "4e", 0.1997, 0.6447, 0.2734], ["H", "4e", 0.2137, 0.6204, 0.8573], ["H", "4e", 0.3476, 0.1216, 0.3924], ["N", "4e", 0.0526, 0.6127, 0.3221], ["N", "4e", 0.0729, 0.6568, 0.9097], ["S", "4e", 0.2665, 0.1682, 0.0122], ["Cl", "4e", 0.4245, 0.6325, 0.7148]], "relaxed_in": "r²SCAN+rVV10", "starting_structure": "a measured one from the Crystallography Open Database"}, "ground_state": {"method": "r²SCAN+rVV10", "program": "dft", "energy_above_hull_meV_per_atom": 169, "band_gap_eV": 2.77, "magnetic_order": "none"}, "notes_on_the_results": {"notes": ["Spin–orbit coupling doesn't change the gap in r²SCAN on this structure, and so is taken not to change HSE06's.", "The remaining notes are on the crystal's structure and ground state.", "Its volume ends 5% smaller than in the measured structure from which it began. The calculation leaves out thermal and zero-point expansion."]}, "run_times": {"this_property": ["HSE06 single point with band energies (44 atoms, 20 k-points, bands at 9 k-points): 20 s on 16 vCPUs (AMD EPYC).", "r²SCAN single point (44 atoms, 20 k-points): 27 s on 4 vCPUs (Intel Xeon).", "r²SCAN single point (44 atoms, 84 k-points): 20 s on 16 vCPUs (Intel Xeon).", "r²SCAN single point with band energies, 4 runs (44 atoms, 20 k-points): from 6 s to 14 s (both of those: bands at 20 k-points) on 16 vCPUs, summing to 44 s.", "r²SCAN+SOC single point with band energies (44 atoms, 20 k-points, with a search for the band edges over many further k-points): 21 s on 16 vCPUs (AMD EPYC).", "Together these used 30 vCPU-minutes.", "Of these, the runs added for a study of the band edges with spin–orbit coupling (methods run: r²SCAN, r²SCAN+SOC) used 24 vCPU-minutes.", "A calculation may also rest on runs that weren't added for it."]}}